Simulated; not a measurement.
{"formula": "Zr3TiZn4", "space_group": "P4/mmm", "property": "magnetic ground state among collinear orders", "method": {"name": "r²SCAN", "program": "dft", "known_error": "On metals with no moment on V to Ni or in an f shell in our tests, it told rightly whether a magnet has a net moment or is an antiferromagnet in 4 of 7, gave moments to 7 of 18 that have no magnetic order, and made weak magnets' moments several times too large. Its competing phases and elements may have used any of our builds. Put on one zero, their energies agreed within 0.13 meV per atom in nine of ten, but about one magnetic run in fifty ended in another state."}, "notes": ["The moments are spins alone, and a site's is that within a sphere whose radius is about 0.4 of its atom's shortest bond."], "caution": "Some of these results are doubtful; see the notes after them.", "values": {"magnetic_order": "antiferromagnetic", "kind_of_order_is_decided_in_this_method": false, "net_moment_μB_per_formula_unit": 0.0, "site_moments_μB": {"Ti": [0.36, -0.36]}, "list_of_orders": [{"order": "the ground state's order (spins opposed in half of the Ti–Ti pairs at 3.27 Å and all at 13.17 Å)", "energy_meV_per_magnetic_atom": -2.1}, {"order": "spins opposed in half of the Ti–Ti pairs at 3.27 Å and none at 13.17 Å", "energy_meV_per_magnetic_atom": -1.5}, {"order": "no moments", "energy_meV_per_magnetic_atom": 0}]}, "structure": {"cell": {"a": 3.271, "c": 13.136}, "sites": [["Zr", "1a", 0, 0, 0], ["Zr", "2g", 0, 0, 0.258], ["Ti", "1b", 0, 0, 0.5], ["Zn", "2h", 0.5, 0.5, 0.129], ["Zn", "2h", 0.5, 0.5, 0.3909]], "relaxed_in": "r²SCAN", "starting_structure": "a calculated one from the Alexandria database"}, "ground_state": {"method": "r²SCAN", "program": "dft", "energy_above_hull_meV_per_atom": 14}, "notes_on_the_results": {"notes": ["By their coarse meshes of k-points, the list's energies can be several meV off.", "The magnetic order is undecided, since the lowest states are too close to rank with confidence. The values are for one of them. Spins are opposed in half of the Ti–Ti pairs at 3.27 Å and in all at 4.63 Å. The spins form alternating (101) layers, 3.2 Å apart. Only some starts reach its moments, and DFT often gives such a metal moments that the real one lacks, so this one's may not be real.", "This is the lowest state found from nine collinear starts. The list's distances and energies, per Ti, are from rougher runs with fewer k-points, on the structure relaxed from parallel spins. With the two compared states relaxed and with the full k-points, this state lies 1.2 meV per Ti below the state without moments."]}}